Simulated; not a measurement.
{"formula": "Ba3Ga4Ge2", "space_group": "C2/m", "property": "electric field gradients and quadrupole couplings", "method": {"name": "r²SCAN", "program": "dft", "known_error": "In our tests on 74 crystals, 83 quadrupole couplings of various elements lay typically 10% from the measured ones, and within 25% four times in five, though small ones can be far off."}, "notes": ["The gradients are for atoms at rest. Vzz is the tensor's principal value of largest size. A coupling is the size of eQVzz/h, for the isotope's tabulated quadrupole moment Q (Stone, IAEA, INDC(NDS)-0833, 2021). A site's number counts its element's sites in the structure's order."], "caution": "Some of these results are doubtful; see the notes after them.", "values": {"sites": {"Ba1": {"Vzz_1e21_V_per_m2": 3.36, "asymmetry": 0.8, "isotope": "137Ba", "quadrupole_coupling_size_MHz": 19.2, "highest_NQR_line_MHz": 10.6}, "Ba2": {"Vzz_1e21_V_per_m2": 2.1, "asymmetry": 0.11, "isotope": "137Ba", "quadrupole_coupling_size_MHz": 12.0, "highest_NQR_line_MHz": 6.02}, "Ga1": {"Vzz_1e21_V_per_m2": -2.21, "asymmetry": 0.4, "Vzz_axis": "towards a neighbouring Ga", "isotope": "69Ga", "quadrupole_coupling_size_MHz": 9.16, "highest_NQR_line_MHz": 4.7}, "Ga2": {"Vzz_1e21_V_per_m2": -4.01, "asymmetry": 0.13, "Vzz_axis": "along b", "isotope": "69Ga", "quadrupole_coupling_size_MHz": 16.6, "highest_NQR_line_MHz": 8.3}, "Ge": {"Vzz_1e21_V_per_m2": -5.98, "asymmetry": 0.23, "isotope": "73Ge", "quadrupole_coupling_size_MHz": 28.4, "highest_NQR_line_MHz": 4.7}}}, "structure": {"cell": {"a": 12.732, "b": 4.365, "c": 9.119, "beta": 92.16}, "sites": [["Ba", "2a", 0, 0, 0], ["Ba", "4i", 0.3296, 0, 0.3346], ["Ga", "4i", 0.0498, 0, 0.3865], ["Ga", "4i", 0.2722, 0, 0.9448], ["Ge", "4i", 0.387, 0, 0.7224]], "relaxed_in": "r²SCAN", "starting_structure": "a calculated one from the Alexandria database"}, "ground_state": {"method": "r²SCAN", "program": "dft", "energy_above_hull_meV_per_atom": 0, "magnetic_order": "none"}, "notes_on_the_results": {"notes": ["By Löwdin's projections, Ga1's p orbital along the axis of Vzz holds 0.74 electrons, and the two across it 0.74 each on average; Ga2's p orbital along the axis of Vzz holds 0.77 electrons, and the two across it 0.74 each on average. These counts move charge from anions to cations, so they compare only between sites with like neighbours, and to about 0.03 electron. In our tests an imbalance of under 0.2 electron followed the gradient poorly.", "At Ba1, Ba2 and Ge, a coarser mesh of k-points may change the gradient by up to a quarter, or by 0.04 × 10²¹ V/m² where it is small.", "Where the asymmetry is near 1, Vzz's sign and axis say little."]}, "run_times": {"this_property": ["r²SCAN single point with electric field gradients, 2 runs (9 atoms): 19 s (1,620 k-points) and 20 s (750 k-points) on 16 vCPUs (AMD EPYC).", "r²SCAN single point (9 atoms, 384 k-points): 17 s on 16 vCPUs (AMD EPYC).", "Together these used 15 vCPU-minutes."]}}